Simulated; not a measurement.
{"formula": "Cr2Pd6Au", "space_group": "Fmmm", "property": "magnetic moments under pressure", "method": {"name": "r²SCAN, from cells of slightly less and more volume with the shape and atoms relaxed, at 0 K", "program": "dft", "known_error": "In our tests of r²SCAN on three strongly magnetic metals, the net moment's fall with pressure was within 12% of the measured one in two of them, but three times too small in YFe₂, and in 29 crystals whose d ln m/d ln V was 1 or more, another meta-GGA found no magnetic order in half, and typically differed by a factor of two in the rest."}, "notes": ["The values leave out spin–orbit coupling.", "The remaining notes are on the crystal's structure and ground state.", "r²SCAN puts the magnetic metals Cr, Fe and Co too low in energy beside many of their compounds, so one that has been made can seem unstable, most of all where that element is among its competing phases.", "r²SCAN can give a metal moments that are too large, or that the real one lacks, and can choose the wrong order."], "values": {"log_moment_slope_with_log_volume": 0.67, "hydrostatic_bulk_modulus_GPa": 164}, "structure": {"cell": {"a": 3.971, "b": 11.453, "c": 11.895}, "sites": [["Cr", "8i", 0, 0, 0.3332], ["Pd", "8h", 0, 0.3333, 0], ["Pd", "16m", 0, 0.1624, 0.1694], ["Au", "4a", 0, 0, 0]], "relaxed_in": "r²SCAN", "starting_structure": "a calculated one from the Alexandria database"}, "ground_state": {"method": "r²SCAN", "program": "dft", "energy_above_hull_meV_per_atom": 19, "magnetic_order": "antiferromagnetic"}, "notes_on_the_results": {"notes": ["With 2% less and more volume (steps of 0.02 in ln V), and the shape and atoms relaxed, in the same magnetic order, the pressure changes by +3.45 and −3.10 GPa, which is a bulk modulus of 164 GPa. Each 1% of volume changes a by 0.35%, b by 0.29% and c by 0.36%.", "The integral of the spin density's size, which is 0.87 μB per atom, changes by −1.36% when squeezed and by +1.32% when stretched, so d ln m/d ln V is 0.67."]}, "run_times": {"this_property": ["r²SCAN relaxation in a fixed cell, 6 runs (18 atoms, 324 k-points, spin-polarised): from 15 s (1 step) to 74 s (3 steps) on 16 vCPUs, summing to 5.4 min."]}}